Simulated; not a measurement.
{"material": "amorphous Si₅₇Ba₂₇B₁₆ oxynitride with 55% N", "nominal_atomic_percent": {"B": 6.97, "Ba": 11.77, "N": 31.03, "O": 25.38, "Si": 24.85}, "how_its_cells_were_made": "The learned potential PET-MAD-S 1.6 cooled 6 melts of about 100 atoms (starting temperature 4000 to 4500 K) at 110 to 120 K/ps, with its pressure corrected to DFT's, to 45% of their starting temperature, and then to 300 K in a few ps. VASP, in r²SCAN+rVV10 without spin, then relaxed each glass's atoms and volume at 0 K. Springs kept the hot anions from pairing. So fast a quench leaves more disorder than a real glass has, and the composition may really crystallise or unmix.", "caution": "Some of these results are doubtful; see the notes after them.", "cell": "Number 6 of 6. One cell's values scatter about the glass's.", "atoms_in_the_cell": {"B": 7, "Ba": 11, "N": 31, "O": 25, "Si": 25}, "structure": {"method": "A learned potential's quench, last relaxed in r²SCAN+rVV10 by our DFT code.", "cubic_cell_side_angstrom": 11.354, "positions_angstrom": {"B": [[2.26, 9.23, 9.34], [2.06, 0.85, 8.99], [7.25, 4.27, 1.83], [8.18, 9.13, 9.12], [6.28, 5.38, 8.16], [9.67, 10.27, 7.38], [8.52, 1.0, 0.8]], "Ba": [[1.67, 3.41, 5.17], [2.33, 6.73, 0.23], [4.86, 2.22, 7.18], [10.86, 3.01, 10.63], [5.5, 10.14, 2.61], [5.63, 8.6, 7.57], [10.96, 10.26, 10.86], [11.19, 6.85, 8.24], [10.09, 0.16, 3.58], [4.13, 5.74, 3.7], [4.96, 4.59, 10.78]], "N": [[9.18, 5.56, 10.16], [7.55, 6.06, 7.68], [2.4, 9.78, 5.86], [1.85, 10.7, 3.32], [5.45, 1.42, 3.0], [3.42, 9.79, 8.61], [3.46, 0.93, 5.03], [8.66, 5.49, 4.98], [2.03, 9.13, 10.68], [11.04, 4.89, 6.12], [9.18, 7.42, 1.36], [7.61, 8.07, 5.61], [2.69, 0.15, 0.77], [6.68, 4.24, 8.94], [2.25, 2.99, 0.13], [7.06, 8.82, 9.71], [3.24, 8.88, 1.73], [4.8, 8.62, 4.91], [1.34, 4.46, 2.5], [7.48, 3.62, 3.15], [6.52, 7.42, 3.09], [10.29, 7.54, 5.98], [4.78, 10.06, 10.92], [7.94, 0.96, 1.99], [10.8, 6.35, 3.47], [3.45, 1.03, 9.58], [9.29, 9.43, 8.45], [0.37, 8.63, 2.01], [7.53, 5.55, 1.22], [1.83, 0.48, 7.61], [1.05, 1.04, 9.94]], "O": [[6.74, 8.46, 0.86], [4.9, 7.29, 10.7], [2.25, 7.96, 4.02], [2.45, 6.22, 8.89], [2.68, 2.04, 2.71], [3.15, 4.42, 6.98], [9.38, 3.9, 8.11], [4.22, 3.39, 4.51], [11.21, 2.42, 7.06], [0.3, 1.04, 1.81], [6.64, 3.24, 1.07], [5.0, 5.92, 8.04], [9.38, 10.12, 6.01], [3.86, 4.39, 1.71], [1.2, 9.18, 8.35], [9.52, 8.84, 3.7], [9.05, 2.93, 5.55], [10.16, 3.77, 3.41], [10.48, 0.01, 7.63], [10.4, 5.01, 1.08], [9.19, 0.97, 11.09], [0.69, 0.57, 5.37], [5.62, 11.28, 8.36], [6.04, 6.23, 5.48], [3.14, 7.12, 6.45]], "Si": [[5.83, 8.59, 10.85], [9.1, 5.88, 0.45], [6.2, 7.73, 4.64], [4.48, 10.97, 9.42], [2.42, 1.41, 10.95], [9.21, 8.61, 5.33], [2.48, 3.54, 1.69], [10.33, 6.1, 5.15], [4.12, 1.93, 3.85], [10.38, 7.82, 2.61], [8.74, 3.96, 4.25], [3.2, 8.35, 5.31], [7.62, 6.34, 6.01], [2.23, 11.2, 4.9], [10.11, 3.62, 6.68], [3.19, 9.85, 0.36], [7.44, 7.26, 1.76], [2.23, 10.17, 7.46], [1.8, 0.6, 2.14], [6.77, 2.17, 2.39], [8.27, 4.92, 8.86], [3.36, 5.87, 7.62], [11.1, 4.9, 2.6], [0.31, 0.87, 6.96], [1.87, 8.99, 2.73]]}}, "density": {"method": "The volume that VASP's r²SCAN+rVV10 gave after the learned potential's quench.", "known_error": "It was 4% from the measured density (root mean square) in 45 oxide glasses and dense films.", "g_per_cm3": 3.54}, "thermal_conductivity": {"method": "Calculated by the harmonic theory of Allen and Feldman, in r²SCAN+rVV10 without spin, by our plane-wave PAW DFT code. That relaxed the cell's atoms again at its volume, to 0.003 eV/Å, and found its force constants by perturbation theory, at 500 eV and Γ. They were interpolated to 4×4×4 wavevectors, with the long-ranged forces of the Born charges. A mode's diffusivity sums its couplings to the others by the heat flux, and we gave that sum's delta function a Gaussian's standard deviation of 1.5 meV, which is four spacings of the lower half of the modes. The modes have Bose–Einstein statistics, and the structure is frozen at every temperature. Anharmonicity, the long free paths of sound waves, any electrons' heat and a film's interfaces are left out.", "known_error": "It usually reads low, and it failed its check on films. For about 55 bulk oxide glasses at room temperature, it gave a median 0.8 of the measured value, and 0.65 to 1.1 for eight in ten. About a quarter of those were measured as diffusivities, which we multiplied by our own heat capacities. For 19 oxide and nitride films the median was 0.8 too, but that range was 0.5 to 1.6, and it predicted the changes between one laboratory's films no better than assuming none. In–Zn and In–Ga–Zn oxides read 0.45 to 0.75, and no oxide of Hf or Zr could be checked. Other temperatures are nearly unchecked, and the cold values can be much lower still, as Si₃N₄'s was at 100 K.", "at_300_k_w_per_m_k": 0.614, "along_x_y_and_z_at_300_k_w_per_m_k": [0.583, 0.537, 0.723], "by_temperature_w_per_m_k": {"100 K": 0.283, "150 K": 0.403, "200 K": 0.494, "250 K": 0.563, "300 K": 0.614, "400 K": 0.685, "500 K": 0.728, "600 K": 0.755}}, "dielectric_response": {"method": "Perturbation theory in r²SCAN+rVV10 by our DFT code, on a shifted 2×2×2 mesh, with the ions' part from the harmonic modes at Γ. One soft mode can dominate that part in a cell.", "known_error": "These weren't themselves checked against measurements. In 356 oxide cells both constants were a median 2% above those of a method in VASP, whose static constant erred by about 25% against measured oxides. That one was 1.6 to 1.8 times too high for five of nine films with much La or Zr, and only 0.4 to 0.6 of the four highest measured constants, those of Nb₂O₅, SrTa₂O₆, LaLuO₃ and a bismuth borate.", "electronic_dielectric_constant": 3.21, "static_dielectric_constant": 10.1, "mean_born_charges_e": {"B": 1.77, "Ba": 2.65, "N": -2.26, "O": -1.95, "Si": 3.08}}, "notes_on_the_results": {"caution": ["In this cell, as last relaxed in r²SCAN+rVV10 by our DFT code, boron has only two neighbours within 2 Å at 2 of 7 sites. The learned potential's fast quench often leaves such atoms, which a real glass needn't have. In r²SCAN+rVV10, cells with them typically have a harmonic mode at 1,800 to 2,100 cm⁻¹, which cells without them lack."]}, "run_times": ["r²SCAN+rVV10 relaxation, perturbation theory with a field and Allen–Feldman sums in our DFT code (99 atoms): 413 s on 16 vCPUs (AMD EPYC)."]}